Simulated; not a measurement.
{"formula": "CaY2Al9", "space_group": "R-3m", "property": "orbital make-up of the electronic states", "method": {"name": "r²SCAN, with Löwdin's projections of the states", "program": "our DFT code", "known_error": "In our tests on 61 crystals, our DFT code and VASP agreed within 0.05 eV on a centre and 1 point on a share nine times in ten, but another choice of orbitals often changes a share by 10 to 60% of itself, and typically moves a centre by 0.1 eV, or by 0.3 for an early metal's d and 0.7 for a metal's p."}, "notes": ["Our DFT code projects the states on free atoms' orbitals, made orthogonal by Löwdin's method, and our own script averages over energy, so counts and shares are approximate.", "A shell's centre is the mean energy of the middle 80% of its filled states, over all its element's atoms, and its marks are the means around their 10% and 90% points. Its count includes its share of the bonds, so a formally empty shell has one too.", "Energies are from the Fermi level, and states are counted down to −17 eV. A shell may have gaps between its marks, so its centre is a mean and needn't be a level. Weight in a distant band can pull a mark far out, and the centre too.", "Densities of states are of both spins, and are converged to about 5%, except beside narrow peaks and in dips. Those at the Fermi level are averaged over about 0.1 eV, so beside a steep edge they take in its tail.", "The rest of the states lies in shells that aren't named, such as most elements' outer s, or in no orbital, as between the atoms. Most metals' empty p shells aren't projected on, so their neighbours' counts and shares take in part of that weight.", "The empty d shell of Ca is projected on for the shares, and not for the counts.", "The d shells of Ca and Y are wide enough to take in part of the neighbours' states, so their weight in the filled states and at the Fermi level can be too high."], "values": {"filled_shells": {"Y 4d": {"electrons_per_atom": 2.3, "centre_eV": -2.08, "lower_mark_eV": -5.5, "upper_mark_eV": -0.4}, "Al 3p": {"electrons_per_atom": 2.3, "centre_eV": -3.66, "lower_mark_eV": -7.8, "upper_mark_eV": -0.9}}, "states_at_the_fermi_level_per_eV_per_atom": 0.37, "mean_states_per_eV_per_atom_in_ranges_from_the_fermi_level": {"−1.5 to 0 eV": 0.39, "−0.3 to 0 eV": 0.41, "0 to 0.3 eV": 0.47, "0 to 1.5 eV": 0.56}, "shares_at_the_fermi_level_percent": {"Al 3p": 44, "Y 4d": 25, "Ca 3d": 6, "the rest": 25}, "states_at_the_fermi_level_per_eV_per_atom_of_its_element": {"Ca 3d": 0.25, "Y 4d": 0.56, "Al 3p": 0.22}}, "structure": {"cell": {"a": 5.599, "c": 26.24}, "sites": [["Ca", "3a", 0, 0, 0], ["Y", "6c", 0, 0, 0.1425], ["Al", "3b", 0, 0, 0.5], ["Al", "6c", 0, 0, 0.3358], ["Al", "18h", 0.163, 0.837, 0.249]], "relaxed_in": "r²SCAN", "starting_structure": "a calculated one from the Alexandria database"}, "ground_state": {"method": "r²SCAN", "program": "our DFT code", "energy_above_hull_meV_per_atom": 39, "magnetic_order": "none"}, "notes_on_the_results": {"notes": ["Within 1.5 eV of the Fermi level the density of states, per eV and atom and averaged over about 0.1 eV, is highest (0.71) at +1.30 eV. Within 1.5 eV of the Fermi level it is lowest (0.31) at −0.65 eV."]}, "run_times": {"this_property": ["Our DFT code, r²SCAN single point with density of states, 2 runs (12 atoms, 8×8×8 k-mesh, 14×14×14 k-mesh for the density of states): 14 to 20 s each on 16 vCPUs (AMD EPYC).", "Of these, the runs added for the analysis of the shells (methods run: r²SCAN) used 5.3 vCPU-minutes.", "Of these, the runs added for the analysis of the Fermi level (methods run: r²SCAN) used 3.7 vCPU-minutes.", "A calculation may also rest on runs that weren't added for it."]}}